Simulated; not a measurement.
{"formula": "C15H8F5NO3", "space_group": "P2_1", "property": "electric field gradients and quadrupole couplings", "method": {"name": "r²SCAN+rVV10", "program": "dft", "known_error": "In our tests on 74 crystals, 83 quadrupole couplings of various elements lay typically 10% from the measured ones, and within 25% four times in five, though small ones can be far off."}, "notes": ["The gradients are for atoms at rest. Vzz is the tensor's principal value of largest size. A coupling is the size of eQVzz/h, for the isotope's tabulated quadrupole moment Q (Stone, IAEA, INDC(NDS)-0833, 2021). A site's number counts its element's sites in the structure's order.", "Our tests had no ²H, and no ¹⁴N in a molecule. Where water or a CH₃, NH₃ or NH₄ group turns, a measured coupling is an average, and can be far smaller.", "The remaining notes are on the crystal's structure and ground state.", "In a crystal of molecules, the gap in r²SCAN+rVV10 was typically 35 to 45% narrower than by G₀W₀ in our tests."], "caution": "Some of these results are doubtful; see the notes after them.", "values": {"sites": {"C1": {"Vzz_1e21_V_per_m2": 3.79, "asymmetry": 0.8}, "C2": {"Vzz_1e21_V_per_m2": 4.88, "asymmetry": 0.45}, "C3": {"Vzz_1e21_V_per_m2": 4.37, "asymmetry": 0.36}, "C4": {"Vzz_1e21_V_per_m2": 0.97, "asymmetry": 0.03}, "C5": {"Vzz_1e21_V_per_m2": 3.05, "asymmetry": 0.1}, "C6": {"Vzz_1e21_V_per_m2": -2.0, "asymmetry": 0.87}, "C7": {"Vzz_1e21_V_per_m2": 3.21, "asymmetry": 0.15}, "C8": {"Vzz_1e21_V_per_m2": 4.08, "asymmetry": 0.59}, "C9": {"Vzz_1e21_V_per_m2": 3.21, "asymmetry": 0.13}, "C10": {"Vzz_1e21_V_per_m2": 3.99, "asymmetry": 0.74}, "C11": {"Vzz_1e21_V_per_m2": 4.32, "asymmetry": 0.35}, "C12": {"Vzz_1e21_V_per_m2": 2.31, "asymmetry": 0.67}, "C13": {"Vzz_1e21_V_per_m2": 3.46, "asymmetry": 0.21}, "C14": {"Vzz_1e21_V_per_m2": 3.09, "asymmetry": 0.02}, "C15": {"Vzz_1e21_V_per_m2": 3.21, "asymmetry": 0.13}, "H1": {"Vzz_1e21_V_per_m2": 2.67, "asymmetry": 0.08, "isotope": "2H", "quadrupole_coupling_size_MHz": 0.185, "highest_NQR_line_MHz": 0.142}, "H2": {"Vzz_1e21_V_per_m2": 2.63, "asymmetry": 0.07, "isotope": "2H", "quadrupole_coupling_size_MHz": 0.182, "highest_NQR_line_MHz": 0.14}, "H3": {"Vzz_1e21_V_per_m2": 2.9, "asymmetry": 0.05, "isotope": "2H", "quadrupole_coupling_size_MHz": 0.2, "highest_NQR_line_MHz": 0.153}, "H4": {"Vzz_1e21_V_per_m2": 2.85, "asymmetry": 0.05, "isotope": "2H", "quadrupole_coupling_size_MHz": 0.197, "highest_NQR_line_MHz": 0.15}, "H5": {"Vzz_1e21_V_per_m2": 2.88, "asymmetry": 0.05, "isotope": "2H", "quadrupole_coupling_size_MHz": 0.199, "highest_NQR_line_MHz": 0.152}, "H6": {"Vzz_1e21_V_per_m2": 2.67, "asymmetry": 0.05, "isotope": "2H", "quadrupole_coupling_size_MHz": 0.184, "highest_NQR_line_MHz": 0.141}, "H7": {"Vzz_1e21_V_per_m2": 2.89, "asymmetry": 0.06, "isotope": "2H", "quadrupole_coupling_size_MHz": 0.2, "highest_NQR_line_MHz": 0.153}, "H8": {"Vzz_1e21_V_per_m2": 2.84, "asymmetry": 0.07, "isotope": "2H", "quadrupole_coupling_size_MHz": 0.196, "highest_NQR_line_MHz": 0.15}, "O1": {"Vzz_1e21_V_per_m2": -13.8, "asymmetry": 0.23, "isotope": "17O", "quadrupole_coupling_size_MHz": 8.56, "highest_NQR_line_MHz": 2.54}, "O2": {"Vzz_1e21_V_per_m2": 16.2, "asymmetry": 0.65, "isotope": "17O", "quadrupole_coupling_size_MHz": 10.0, "highest_NQR_line_MHz": 2.8}, "O3": {"Vzz_1e21_V_per_m2": 18.1, "asymmetry": 0.7, "isotope": "17O", "quadrupole_coupling_size_MHz": 11.2, "highest_NQR_line_MHz": 3.11}, "N": {"Vzz_1e21_V_per_m2": -11.9, "asymmetry": 0.96, "Vzz_axis": "at 29° to its shortest bond (to C)", "isotope": "14N", "quadrupole_coupling_size_MHz": 5.86, "highest_NQR_line_MHz": 5.8}, "F1": {"Vzz_1e21_V_per_m2": 28.4, "asymmetry": 0.16}, "F2": {"Vzz_1e21_V_per_m2": 29.1, "asymmetry": 0.1}, "F3": {"Vzz_1e21_V_per_m2": 28.8, "asymmetry": 0.14}, "F4": {"Vzz_1e21_V_per_m2": 28.5, "asymmetry": 0.14}, "F5": {"Vzz_1e21_V_per_m2": 29.1, "asymmetry": 0.1}}}, "structure": {"cell": {"a": 7.576, "b": 5.509, "c": 16.436, "beta": 104.61}, "sites": [["C", "2a", 0.1114, 0, 0.2583], ["C", "2a", 0.1233, 0.2248, 0.1271], ["C", "2a", 0.145, 0.9795, 0.3448], ["C", "2a", 0.1734, 0.1965, 0.2202], ["C", "2a", 0.2026, 0.8462, 0.6316], ["C", "2a", 0.2093, 0.1028, 0.0084], ["C", "2a", 0.2255, 0.889, 0.7167], ["C", "2a", 0.243, 0.1598, 0.3953], ["C", "2a", 0.2667, 0.6316, 0.6043], ["C", "2a", 0.274, 0.372, 0.2728], ["C", "2a", 0.3085, 0.3566, 0.3595], ["C", "2a", 0.3125, 0.7158, 0.7757], ["C", "2a", 0.3334, 0.7502, 0.8656], ["C", "2a", 0.3525, 0.4588, 0.6626], ["C", "2a", 0.3747, 0.4997, 0.748], ["H", "2a", -0.0119, 0.1507, 0.0999], ["H", "2a", 0.1267, 0.4149, 0.1093], ["H", "2a", 0.1345, 0.9801, 0.5863], ["H", "2a", 0.1749, 0.0543, 0.7382], ["H", "2a", 0.2494, 0.5998, 0.5377], ["H", "2a", 0.3824, 0.5984, 0.9078], ["H", "2a", 0.4016, 0.2916, 0.6417], ["H", "2a", 0.4401, 0.3648, 0.7938], ["O", "2a", 0.0987, 0.2363, 0.9656], ["O", "2a", 0.2507, 0.0866, 0.0921], ["O", "2a", 0.3153, 0.938, 0.9818], ["N", "2a", 0.2887, 0.9529, 0.8926], ["F", "2a", 0.0126, 0.828, 0.211], ["F", "2a", 0.0803, 0.792, 0.3798], ["F", "2a", 0.2732, 0.1453, 0.4784], ["F", "2a", 0.34, 0.5631, 0.2401], ["F", "2a", 0.404, 0.5278, 0.409]], "relaxed_in": "r²SCAN+rVV10", "starting_structure": "a measured one from the Crystallography Open Database"}, "ground_state": {"method": "r²SCAN+rVV10", "program": "dft", "energy_above_hull_meV_per_atom": 396, "magnetic_order": "none"}, "notes_on_the_results": {"notes": ["By Löwdin's projections, N's p orbital along the axis of Vzz holds 1.52 electrons, and the two across it 1.03 each on average. These counts move charge from anions to cations, so they compare only between sites with like neighbours, and to about 0.03 electron. In our tests such counts followed large changes of a gradient, but not always those of about 10%.", "Where the asymmetry is near 1, Vzz's sign and axis say little.", "The remaining notes are on the crystal's structure and ground state.", "Its volume ends 7% smaller than in the measured structure from which it began. The calculation leaves out thermal and zero-point expansion."]}, "run_times": {"this_property": ["r²SCAN+rVV10 single point with electric field gradients (64 atoms, 72 k-points): 46 s on 16 vCPUs (Intel Xeon).", "r²SCAN+rVV10 single point (64 atoms, 72 k-points): 1.9 min on 16 vCPUs (Intel Xeon).", "Together these used 43 vCPU-minutes."]}}